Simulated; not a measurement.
{"formula": "Mg2RuGa3", "space_group": "P6_3/mmc", "property": "plasma frequency and Fermi velocity", "method": {"name": "r²SCAN", "program": "The DFT code and BoltzTraP2 26.3.1", "known_error": "In our tests on 28 metals, its plasma frequencies missed the measured ones by 13% in the median and were mostly too high, most of all in the magnets Fe and FeSn, at 1.7 and 2.6 times the measured."}, "notes": ["BoltzTraP2 interpolated the bands from 1440 irreducible k-points. The sums over the Fermi surface are at 300 K, without spin–orbit coupling. The plasma frequency is Drude's, unscreened. All electrons are taken to have one mean free path λ, which isn't calculated. Correlations that make electrons heavier are left out.", "These are the figures of the magnetic order that is given, and can change much with that order."], "caution": "The crystal's structure or ground state is in some doubt; see the notes after the results.", "structure": {"cell": {"a": 5.208, "c": 8.437}, "sites": [["Mg", "4f", "1/3", "2/3", 0.0449], ["Ru", "2a", 0, 0, 0], ["Ga", "6h", 0.8343, 0.6686, 0.25]], "relaxed_in": "r²SCAN", "starting_structure": "a calculated one from the Alexandria database"}, "values": {"plasma_frequency_eV": 4.22, "rms_fermi_velocity_1e5_m_per_s": 4.87, "resistivity_times_mean_free_path_1e-16_ohm_m2": 14.9, "lowest_plasma_frequency_eV": 3.63, "highest_plasma_frequency_eV": 5.22, "resistivity_times_mean_free_path_along_best_axis_1e-16_ohm_m2": 10.3, "resistivity_times_mean_free_path_along_worst_axis_1e-16_ohm_m2": 19.2, "spin_polarisation_of_current_percent": 28}, "ground_state": {"method": "r²SCAN", "program": "dft", "energy_above_hull_meV_per_atom": 48, "magnetic_order": "ferromagnetic"}, "notes_on_the_results": {"notes": ["The plasma frequency is 3.63 eV in the ab plane and 5.22 along c, with a root mean square of 4.22.", "The resistivity times λ is 19.2 × 10⁻¹⁶ Ω m² in the ab plane and 10.3 along c, with a harmonic mean of 14.9.", "The mean plasma frequency is 3.38 eV for the majority spin and 2.53 eV for the minority spin, which add in squares. In these sums the two spins have 0.24 and 0.24 states per eV and atom, with root-mean-square velocities of 5.52 and 4.12 × 10⁵ m/s. With one relaxation time, the current's spin polarisation is 28%, in favour of the majority spin.", "The remaining notes are on the crystal's structure and ground state.", "The crystal lies 48 meV per atom above another structure of this formula, one built by analogy with a form of Mg₂MnGa₃, in space group Cmcm.", "DFT often gives a metal weak moments that the real one lacks, so this one's may not be real."]}, "run_times": {"this_property": ["r²SCAN single point with band energies, 10 runs (12 atoms, 600 k-points, spin-polarised): from 24 s (bands at 48 k-points) to 1.7 min (bands at 320 k-points) on 16 vCPUs, summing to 8.2 min.", "BoltzTraP2, band interpolation and Boltzmann transport, 5 runs (12 atoms, 11 bands): from 8 s (105 irreducible k-points) to 24 s (1,440 irreducible k-points) on 4 vCPUs (AMD EPYC), summing to 64 s.", "Together these used 2.3 vCPU-hours."]}}